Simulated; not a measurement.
{"formula": "NiAl4", "space_group": "C2/c", "property": "relaxed structure and formation energy", "method": {"name": "r²SCAN", "program": "dft", "known_error": "On alloys and other crystals with few anions or none in our tests, it missed measured formation enthalpies by 0.05 eV per atom and volumes by 1.5% on average. Its competing phases and elements may have used any of our builds. Put on one zero, their energies agreed within 0.13 meV per atom in nine of ten, but about one magnetic run in fifty ended in another state."}, "notes": ["A learned potential took the relaxation's first steps, and DFT finished it. No distortion of lower symmetry was looked for, except any that an order of spins or orbitals brings, so the crystal may be unstable against one.", "The hull is built from a list of measured and predicted phases of these elements, in the same method. Most of those were relaxed by a learned potential and then loosely by DFT, which in a few left the potential's cell as it was.", "In our tests the cohesive energies of 22 transition metals missed by 0.4 eV per atom on average, and a compound carries its elements' errors in proportion.", "The states at the Fermi level are averaged over about 0.1 eV.", "A label such as Ni1 counts that element's sites, in the structure's order.", "The formation energy is relative to ferromagnetic fcc Ni and fcc Al.", "Our list of phases has no other structure of this formula, so none was compared."], "structure": {"cell": {"a": 12.273, "b": 11.606, "c": 8.551, "beta": 132.85}, "sites": [["Ni", "4e", 0, 0.2311, 0.25], ["Ni", "8f", 0.2044, 0.4237, 0.1116], ["Al", "4c", 0.25, 0.25, 0], ["Al", "4e", 0, 0.6185, 0.25], ["Al", "8f", 0.018, 0.1835, 0.597], ["Al", "8f", 0.0364, 0.4016, 0.4522], ["Al", "8f", 0.0892, 0.0505, 0.2202], ["Al", "8f", 0.2354, 0.0344, 0.1034], ["Al", "8f", 0.2351, 0.273, 0.3334]], "relaxed_in": "r²SCAN", "before_relaxation": {"source": "a calculated one from the Alexandria database", "space_group": "C2/c", "cell": {"a": 12.322, "b": 11.739, "c": 8.652, "beta": 132.27}, "sites": [["Ni", "4e", 0, 0.239, 0.25], ["Ni", "8f", 0.2049, 0.4238, 0.1076], ["Al", "4c", 0.25, 0.25, 0], ["Al", "4e", 0, 0.6258, 0.25], ["Al", "8f", 0.0248, 0.1657, 0.6055], ["Al", "8f", 0.0421, 0.4003, 0.4612], ["Al", "8f", 0.1137, 0.0693, 0.2617], ["Al", "8f", 0.2382, 0.0368, 0.1126], ["Al", "8f", 0.2377, 0.2863, 0.3441]]}}, "values": {"formation_energy_eV_per_atom": -0.236, "energy_above_hull_meV_per_atom": 94, "cohesive_energy_eV_per_atom": 4.04, "band_gap_eV": 0.0, "states_at_fermi_level_per_eV_per_atom": 0.32, "unenhanced_sommerfeld_coefficient_mJ_per_K2_per_mol_of_atoms": 0.76, "density_g_per_cm3": 3.72, "volume_Å3_per_atom": 14.88, "magnetic_order": "none", "dimensions_of_bonding": 3, "is_polar": false, "nearest_neighbours_Å": {"Ni–Al": 2.35, "Al–Al": 2.56}, "neighbours": {"Ni1": "10 Al at 2.46 to 2.88 Å", "Ni2": "9 Al at 2.35 to 2.80 Å", "Al1 and Al2": "2 Ni at 2.35 to 2.45 Å and 10 Al at 2.69 to 2.99 Å", "Al3": "10 Al at 2.57 to 2.95 Å and 2 Ni at 2.80 and 2.88 Å", "Al4": "3 Ni (1 at 2.46, 1 at 2.53 and 1 at 2.63 Å) and 9 Al at 2.77 to 3.15 Å", "Al5": "2 Ni at 2.39 and 2.46 Å and 8 Al at 2.56 to 3.08 Å", "Al6": "2 Ni at 2.38 and 2.45 Å and 9 Al at 2.59 to 3.15 Å", "Al7": "3 Ni (1 at 2.41, 1 at 2.50 and 1 at 2.74 Å) and 8 Al at 2.67 to 3.06 Å"}, "lowest_mixture_of_other_formulas": [{"formula": "NiAl3", "space_group": "Pnma", "share_of_atoms": 0.8, "formation_energy_eV_per_atom": -0.412, "structure_is_from": "the Materials Project"}, {"formula": "Al", "share_of_atoms": 0.2}], "energy_above_that_mixture_meV_per_atom": 94}, "notes_on_the_results": {"notes": ["No lower state came from starting with parallel or opposed spins."]}, "run_times": {"relaxation_and_ground_state": ["The learned potential PET-OMat, first guess at the structure, which DFT may not use (30 atoms): 11 s on 4 vCPUs (AMD EPYC).", "r²SCAN single point, 5 runs (30 atoms): from 5 s (75 k-points, light settings) to 26 s (192 k-points) on 16 vCPUs, summing to 71 s.", "r²SCAN single point, 9 runs (light settings): from 14 s (30 atoms, 72 k-points) to 87 s (30 atoms, 75 k-points, spin-polarised) on 4 vCPUs, summing to 7.8 min.", "r²SCAN relaxation, 2 runs (30 atoms): 16 s (105 k-points, 9 steps) and 35 s (192 k-points, 5 steps) on 16 vCPUs (AMD EPYC).", "r²SCAN single point with band energies (30 atoms, 5×5×5 k-mesh, bands at 150 k-points): 44 s on 16 vCPUs (Intel Xeon Platinum 8259CL).", "Together these used 76 vCPU-minutes."]}}